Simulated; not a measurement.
{"formula": "Y5PtSe4", "space_group": "I4/mmm", "property": "optical response and colour of a metal", "method": {"name": "r²SCAN", "program": "dft", "known_error": "In our tests on 21 metals, its reflectance near 633 nm missed the measured one by 4 percentage points in the median, but by 19 to 28 in copper, TiN and AuAl₂, and in an earlier test by 38 in VN."}, "notes": ["The spectrum is that of independent particles, without local fields or spin–orbit coupling. The free electrons' damping isn't calculated, but taken as 0.1 eV. The transitions between bands are smeared by 0.1 eV, and their lifetimes, which would smooth peaks and dips, are left out.", "A reflectance is a flat surface's at normal incidence, and the colour is that of its mirror reflection in daylight. They and ε are means over polarisations. The film is free-standing and has that mean ε, and the sunlight is AM1.5G. The sphere is far smaller than the wavelength, and a value for a range is a mean over photon energy. The dip is the lowest clear local minimum from 390 to 750 nm, and its place is only rough.", "The lowest plasmon is taken as the first energy at which ε₁ rises through zero with an ε₂ under 2, or under 5 if that zero is sharp. The strongest peak of energy loss can lie far higher. Over 8 eV ε₁ often grazes zero, so the plasmon can be many eV wide, and another zero could have counted. Its energy hasn't been tested against measurement."], "structure": {"cell": {"a": 4.058, "c": 29.391}, "sites": [["Y", "2a", 0, 0, 0], ["Y", "4e", 0, 0, 0.2048], ["Y", "4e", 0, 0, 0.4045], ["Pt", "2b", 0, 0, 0.5], ["Se", "4e", 0, 0, 0.1053], ["Se", "4e", 0, 0, 0.3036]], "relaxed_in": "r²SCAN", "starting_structure": "a calculated one from the Alexandria database"}, "values": {"unscreened_plasma_energy_of_free_electrons_eV": 3.69, "least_unscreened_plasma_energy_over_polarisations_eV": 2.77, "polarisation_of_plasmon_and_onset": "across c", "lowest_plasmon_eV": 15.43, "interband_onset_eV": null, "reflectance_percent": {"450 nm": 18, "550 nm": 29, "633 nm": 38, "650 nm": 42}, "permittivity_at_633_nm": {"ε1": -1.2, "ε2": 4.6}, "dip_in_reflectance": {"wavelength_nm": 460, "reflectance_percent": 18}, "interband_ε2": {"0.5 eV": 57, "0.75 eV": 45, "1 eV": 18, "1.25 eV": 9.3, "1.5 eV": 6.3, "2 eV": 4.6, "3 eV": 3.5, "5 eV": 6.5}, "plasmonic_quality_−ε1/ε2_at_633_nm": 0.25, "colour_CIELAB": {"L*": 61, "a*": 6, "b*": 19, "C*": 19}, "sunlight_absorbed_by_an_opaque_piece_percent": 47, "daylight_through_a_10_nm_film_percent": 64, "width_of_hyperbolic_range_eV": 0.0, "absorption_of_a_small_sphere_in_water_um2_per_um3": {"400 to 700 nm": 28, "700 to 1350 nm": 13}, "mean_interband_ε2_from_800_to_2500_nm": 25}, "ground_state": {"method": "r²SCAN", "program": "dft", "energy_above_hull_meV_per_atom": 56, "magnetic_order": "none"}, "notes_on_the_results": {"notes": ["The free electrons' plasma energy is 3.69 eV (4.1 across c and 2.8 along c). The plasmon is given for light polarised across c, where the crystal conducts best. That polarisation's ε₁ first rises through zero at 2.15 eV, but with an ε₂ of 3.3 that is too damped to count as a plasmon. With such a loss a zero counts only if its width is under a fifth of its energy, and this one's width is 0.83 eV. The lowest zero that is sharp, or has little loss, is the plasmon at 15.43 eV.", "Up to 8 eV, the mean ε₂ of the transitions between bands has local peaks of 5.8 at 3.8 eV and 7.8 at 6.0 eV. For light polarised across c, the ε₂ of the transitions between bands is already over 1 at 0.3 eV, the lowest energy that is looked at, so no onset is given. A clear window, in which it stays under 1 just above the plasmon, is looked for only where the plasmon lies under 5 eV.", "At 633 nm, depending on the polarisation, it reflects 39% across c and 36% along c, a contrast of 3 points.", "Between 0.5 and 5 eV, a small sphere of it in water absorbs with its most prominent peak at 1.82 eV, where its cross-section for each volume is 44 μm² per μm³ and ε is −2.9 + 3.7i for the polarisation that absorbs most. The sphere's plasmon needs ε₁ near −3.5 and a small ε₂.", "From 2.16 eV to 2.50 eV, ε₁ is negative for one polarisation and positive for another, and that is the widest of several such stretches. But to count as hyperbolic it has to be larger in size than ε₂ in both, and no such range is 0.05 eV wide. Within that stretch it comes nearest at 2.34 eV, where ε is 1.4 + 3.2i across c and −2.2 + 5.3i along c."]}, "run_times": {"this_property": ["r²SCAN single point with independent-particle optics (10 atoms, 256 k-points, 128-point k-mesh for the optics, 169 bands, k·p interpolation between the k-points): 1.9 min on 4 vCPUs (AMD EPYC)."]}}